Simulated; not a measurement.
{"step": "Co(CH2CHCH2)(CO)3* → Co(CH2CHCH)(CO)3* + H*", "covered_by": "H*, 12 in the cell, or 8.1 a nm²", "face": "CoSi₂(111)", "about": "Part of a network of reactions for the thermal atomic layer deposition of CoSi2 on itself. The slab was cut from the crystal at rev-vdW-DF2's lattice (a = 5.349 Å), and is 10.7 Å thick, with its lowest 50% of atoms held and Si outermost. In rev-vdW-DF2 it had the lowest surface energy of 18 endings of 9 low-index faces that aren't polar, each in its smallest cell, at chemical potentials midway between those of the film's equilibria with its two neighbouring solids. In rev-vdW-DF2's tests of this slab with Cl, CO and an adatom, a finer k-mesh than the energies' moved an energy of adsorption by up to 0.02 eV (1.6%), a wider cell (where the site was the same) by 0.01 eV (1.2%), and more held layers by 0.09 eV (7.5%), where the percentages are of those energies' mean size.", "method": "Plane-wave PAW DFT in our DFT code. rev-vdW-DF2 made the structures and vibrations, from starts that learned potentials proposed, and r²SCAN+rVV10, optB88-vdW and RPBE are single points on those structures. optB88-vdW is close kin to rev-vdW-DF2, so their agreement shows little. RPBE has no dispersion, so it binds large fragments too weakly, to the slab and to each other. A star marks what is adsorbed. Energies are electronic, with no zero-point energy unless they say so. PET-MAD ran with D3 dispersion. The slab is Co48Si96, with its lowest 72 atoms held, in a cell of 1.49 nm² by 30 Å, with a dipole correction. Its k-mesh is 2×2 shifted for structures and 3×3 shifted for energies, which are extrapolated from a Gaussian smearing of 0.2 eV. Each energy had a search for lower electronic states. rev-vdW-DF2's also tested for a magnet, and the other methods have spin only where it found one. In a bond or a structure the slab's atoms are marked (s) and the layer's (l), and z is from the slab's highest atom under the layer alone. Atoms count as bonded within 1.22 times the sum of their covalent radii plus 0.1 Å, and hollows of different stacking aren't told apart. Wavenumbers are with the slab held still, so by the reduced mass the stretch of a bond to one of its atoms is too low, by up to about half where that atom is much the lighter. The layer is held still too, so the stretch of a heavy atom's bond to one of its light atoms can be several times too low. The layer's copies are spectators, and whatever the equation names is added to them. Every structure has that same count, which stay whole on the slab but are arranged anew, and its energy is taken against the layer alone, as its own search arranged it, which needn't be the lowest way. What is added can squeeze the spectators into the rest of a small cell, which can cost more than on a wide face at this coverage. Only a metal atom that is added, bare or in a complex, may bond to spectators, and not if one of its ligands is their like. Any other bond to one counts as another species, and so as another step. Whether such a layer would form, or last at a process's temperature, isn't tested here. Each reactant and product is at its lowest found, in a cell of its own with the whole layer. But Co(CH2CHCH2)(CO)3* was sought by landing the free molecule, so a lower form may lie behind a barrier. A path may pass through such a form, and the values still count from the given one.", "the_layer_alone_in_rev-vdW-DF2": {"copies_by_their_bonds": {"H to 1 Co and 1 Si": 12}}, "search": "The learned potential PET-MAD began 18 scans and 40 guesses with the bonds half made, tried tops in 112 further arrangements of the spectators, and refined the lowest. Another search began from a low pose of Co(CH2CHCH2)(CO)3* that DFT had relaxed, and DFT also tried pulling that apart. DFT tried only the lowest few paths, and a lower one may exist. Moves between sites, of the spectators too, are taken to be faster than the step.", "known_errors": ["Against 15 barriers of small molecules on Ru, Rh, Ir and NiAl, derived from measurements (three are those of functionals that match molecular beams, one of them RPBE), the mean absolute error was 0.41 eV (46% of the mean size) in rev-vdW-DF2, 0.50 (55%) in r²SCAN+rVV10, 0.35 (39%) in optB88-vdW and 0.16 (18%) in RPBE. On average rev-vdW-DF2 put the 7 from the gas 0.56 eV (77%) too low, the 5 splittings on the surface 0.29 eV (31%) too low and the 3 recombinations 0.28 eV (22%) too high. In rev-vdW-DF2, 29 differences between them of over 0.2 eV (0.87 on average) were 58% off, and 86% had the right sign. So rev-vdW-DF2 missed our pass mark (0.2 eV and 25%, with differences under 50% off and 85% right in sign). RPBE met it. Trends between faces are barely tested. No measured case had a halogen, a precursor or a large ligand, or was on Mo or a silicide.", "In all 26 whole reactions that were checked against tabulated enthalpies (of metal halides, carbonyls and RuO₄), all four methods put the way from the gaseous precursor to the film too far uphill, by a mean 1.6 to 1.9 eV a molecule (47% to 57% of the mean size). Their spread doesn't show this error, and how it's shared among the steps is unknown.", "That check is of clean faces. Among spectators only two values were checked, water's binding among O on Ru and CO's barrier to burning among O on Rh (with 0.44 of a layer, against the measured 0.5), and the mean absolute error was 0.18 eV (20% of the mean size) in rev-vdW-DF2, 0.33 (37%) in r²SCAN+rVV10, 0.18 (21%) in optB88-vdW and 0.27 (30%) in RPBE. These are too few for a pass.", "A lower arrangement may exist. A fragment that is no step's reactant has seldom had such a start.", "Of 161 random states and tops on covered faces, a search twice as long from another seed found one lower by over 0.1 eV for 29 (18%), by 1.12 eV at most, and only a higher one for 25. It found one for 1 of the 2 that had none.", "In 14 random cases with no spin in the narrower cells, VASP's r²SCAN+rVV10 gave the saddles' heights over their two ends within 0.008 eV of this program's on average (1.0% of their mean size), and 0.04 eV at worst."], "outcome": "The top is a saddle that was converged on DFT's forces, with a negative curvature along its mode. DFT relaxations from its two sides gave the structures before and after it. Those could stop at 0.05 eV/Å, so either may be a shelf and no true minimum.", "top_above_the_reactants_eV": {"covered": {"r²SCAN+rVV10": 0.74, "optB88-vdW": 1.14, "RPBE": 0.82}, "clean": {"rev-vdW-DF2": -0.02, "r²SCAN+rVV10": -0.35, "optB88-vdW": 0.23, "RPBE": 0.8}}, "top_above_the_free_molecule_eV": {"covered": {"r²SCAN+rVV10": -0.45, "optB88-vdW": -0.39, "RPBE": 1.17, "signs": "differ, but only by RPBE's"}, "clean": {"rev-vdW-DF2": -0.58, "r²SCAN+rVV10": -0.97, "optB88-vdW": -0.45, "RPBE": 1.09}}, "rise_of_the_top_from_the_clean_face_eV": {"r²SCAN+rVV10": 0.52, "optB88-vdW": 0.07, "RPBE": 0.08, "signs": "agree"}, "rates": {"about": "By transition-state theory, at kT/h over the highest in free energy of the top and the two sides, with no tunnelling, diffusion or count of equivalent paths. Where two fragments meet, a constant is per site, and is to be multiplied by both coverages. The adsorbate's atoms vibrate harmonically on a rigid slab, with imaginary modes and those under 50 cm⁻¹ raised to that, which understates the entropy of what is loosely bound. They leave out the layer's own vibrations and the entropy of its arrangements. The products apart have no energy here, so no rise to them is counted.", "°C": [200, 300, 400], "forward": {"rev-vdW-DF2_zero_point_change_to_the_top_eV": -0.13, "rev-vdW-DF2_prefactor_over_the_top_at_300_°C_per_s": "4.1e+13", "log10_rate_constant_per_s": {"rev-vdW-DF2": [4.7, 6.3, 7.4], "r²SCAN+rVV10": [7.0, 8.2, 9.1], "optB88-vdW": [2.8, 4.8, 6.1], "RPBE": [6.2, 7.6, 8.5], "range": [4.2, 3.4, 3.0], "range_without_RPBE": [4.2, 3.4, 3.0]}}, "from_the_gas": {"about": "Of an ideal gas that is trapped at every collision, and then either leaves or takes this step, on 15 sites a nm². It assumes a free way to where the path begins, which may be a ready hole in the layer, so the real chance may be orders of magnitude lower.", "collisions_per_site_and_s_at_10_Pa": [6000.0, 5400.0, 5000.0], "log10_chance_per_collision_if_the_way_in_is_free": {"rev-vdW-DF2": [-1.7, -2.3, -2.7], "r²SCAN+rVV10": [-0.4, -1.2, -1.7], "optB88-vdW": [-1.0, -1.7, -2.2], "RPBE": [-17.5, -15.4, -13.8], "range": [17.1, 14.2, 12.1], "range_without_RPBE": [1.3, 1.1, 1.0]}}}, "in_rev-vdW-DF2": {"apart": {"Co(CH2CHCH2)(CO)3*": "Co to 1 Si; C to 1 Si (×2)", "H*": "H to 1 Co and 1 Si"}, "along_the_path": {"before": {"eV_against_the_top_on_the_structures_mesh": -0.16, "parting_C2–H4_Å": 1.18, "bonded": "Co to 1 Si; C to 1 Co and 1 Si; H to 1 Co"}, "top": {"eV_against_the_top_on_the_structures_mesh": 0.0, "parting_C2–H4_Å": 1.57, "bonded": "Co to 1 Si; C to 1 Co and 1 Si; H to 1 Co"}, "after": {"eV_against_the_top_on_the_structures_mesh": -0.1, "parting_C2–H4_Å": 2.08, "bonded": "Co to 1 Si; C to 1 Co and 1 Si; H to 1 Co and 1 Si"}}, "at_the_top": {"bonds_to_the_slab_Å": {"Co1–Si(s)": [2.58], "C2–Si(s)": [1.86], "C2–Co(s)": [2.17], "H4–Co(s)": [1.55]}, "own_bonds_Å": {"Co1–C5": 2.19, "C2–C5": 1.48, "Co1–C7": 2.17, "C5–C7": 1.39, "Co1–C10": 1.76, "C10–O11": 1.15, "Co1–C12": 1.76, "C12–O13": 1.16, "Co1–C14": 1.75, "C14–O15": 1.16}, "bader_charge_e": -1.15, "bader_charges_e": {"Co1": 0.52, "C2": -0.78, "C5": -0.09, "C7": -0.1, "C10": 0.97, "O11": -1.11, "C12": 0.86, "O13": -1.15, "C14": 0.85, "O15": -1.15}, "work_function_eV": {"the_layer_alone": 4.3, "with_it": 4.49}, "wavenumbers_cm-1": "777i 40 47 52 60 75 105 107 116 129 138 245 276 314 366 381 404 426 468 488 503 539 549 567 590 641 667 763 904 930 954 1012 1111 1194 1243 1384 1492 1779 1913 1946 2022 2963 3034 3045 3124", "to_the_nearest_spectators_Å": ["H6–H(l) 2.07", "O13–H(l) 2.57", "H4–H(l) 2.60"], "structure_Å": "Co1 0.00 0.00 2.94; C2 -0.53 2.76 1.50; H3 -1.33 3.24 2.08; H4 -1.68 1.77 1.05; C5 0.47 2.05 2.31; H6 1.45 1.93 1.85; C7 0.43 1.99 3.70; H8 -0.44 2.39 4.24; H9 1.35 1.90 4.28; C10 -0.08 -0.35 4.66; O11 -0.13 -0.60 5.79; C12 -1.72 -0.31 2.73; O13 -2.83 -0.66 2.76; C14 1.36 -1.08 2.71; O15 2.19 -1.89 2.72; Si(s) 0.06 -0.11 0.36; Co(s) -1.08 1.82 -0.38; Si(s) 0.09 3.80 0.09; H(l) 2.73 0.61 0.88; H(l) -4.03 0.64 0.90; H(l) -3.91 3.10 0.89"}}, "notes": ["Co(CH2CHCH2)(CO)3* is bound differently on the clean face (no bond to the slab), so the two faces' values are of unlike states.", "The two faces' tops are bound in unlike ways, so their difference includes a change of path.", "Where a top lies below the reactants or the products, the barrier is only the rise to the higher of those.", "In RPBE the reactant lies above the free molecule at this structure, so barriers and rates from that state mean little there."], "doubts": ["The barrier to getting through the layer from the gas has no estimate here, and may be what limits this step."], "run_times": ["a search for a fragment's layers with the learned potential PET-MAD (179 atoms): 4,039 s on 16 vCPUs (Intel Xeon).", "anneals by molecular dynamics, and relaxations with a learned potential, and not DFT (156 atoms): 36 s on one shared H100.", "relaxations with a learned potential, and not DFT (156 atoms): 1 s on one shared H100.", "rev-vdW-DF2 relaxation of a slab in our DFT code, 4 runs (156 atoms): 91 to 229 s each on 16 vCPUs (AMD EPYC, Intel Xeon).", "rev-vdW-DF2 single point on a slab in our DFT code, with a search for lower electronic states, 4 runs (156 to 171 atoms): 85 to 887 s each on 16 vCPUs (AMD EPYC, Intel Xeon).", "a search for a fragment's poses with the learned potential PET-MAD (159 atoms): 2,189 s on 16 vCPUs (AMD EPYC).", "a search for a step's saddles with the learned potential PET-MAD, 3 runs (159 to 171 atoms): 1,975 to 4,545 s each on 16 vCPUs (AMD EPYC, Intel Xeon).", "a search for a fragment's poses among spectators with the learned potential PET-MAD (171 atoms): 970 s on 16 vCPUs (AMD EPYC).", "rev-vdW-DF2 search for a saddle and its ends in our DFT code, with the learned potential PET-MAD choosing the steps, 3 runs (171 atoms): 909 to 5,590 s each on 16 vCPUs (AMD EPYC, Intel Xeon).", "r²SCAN+rVV10 single point on a slab in our DFT code, with a search for lower electronic states, 2 runs (156 to 171 atoms): 609 to 879 s each on 16 vCPUs (Intel Xeon).", "optB88-vdW single point on a slab in our DFT code, with a search for lower electronic states, 2 runs (156 to 171 atoms): 81 to 154 s each on 16 vCPUs (AMD EPYC, Intel Xeon).", "RPBE single point on a slab in our DFT code, with a search for lower electronic states, 2 runs (156 to 171 atoms): 105 to 118 s each on 16 vCPUs (Intel Xeon).", "rev-vdW-DF2 force constants of an adsorbate by finite differences in our DFT code, 3 runs (171 atoms): 1,264 to 3,695 s each on 16 vCPUs (Intel Xeon)."]}